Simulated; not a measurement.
{"what": "The least recoil energy that knocks Hf off a surface, as in sputtering and in the ion step of plasma atomic layer etching", "surface": "hydroxylated monoclinic HfO₂(-111), with 2.3 terminal OH and 2.3 bridging OH per nm², then modified (OH replaced by Cl: 4 in the cell, or 3.1 per nm²)", "kick": "It's given to the Hf atom, along the outward normal.", "series": "Other records change the material, its ending, the modifier, its coverage, the kicked atoms or the angle.", "method": "Born–Oppenheimer molecular dynamics in plane-wave PAW DFT, with r²SCAN in VASP, a cutoff of 400 eV and no dipole correction. It has Γ alone, Gaussian smearing of 0.08 eV, whose free energy it follows, and the PAW files Cl, H, Hf_pv and O.", "search": "The kicked atoms are given one common velocity, and the rest start still, at 0 K. Velocity Verlet moves them on VASP's forces, with no thermostat and a time step that keeps each move under about 0.1 Å. As bonds stretch, the electrons are solved again from spin-polarised starts, and a lower state is taken. A trial near the threshold then goes back to about where that state became the lower. The energy that it still gains is added to the outward motion of the kicked atoms and their ligands. A trial ends once the leading atom has turned back, or has come clear, with whatever it carries, by 2.5 Å more than the covalent radii's sum and at least 4 Å, or by 0.8 Å less once it's over the whole slab and pulled by under 0.2 eV/Å. One that does neither in 1.6 ps or 700 steps, or that nears the slab's next image, counts as not leaving. One that is clear counts as leaving if it has energy to spare. That is its kinetic energy along the normal, less the binding that remains and the numerical drift of the total energy, of which a hot molecule, or one with atoms that weren't kicked, is charged only its rise's share. The binding comes from the slab and the fragment calculated apart, each neutral and as it stands. Kicks are tried until one that takes it off and one that doesn't lie within 6%. That assumes that a stronger kick never does less, which can fail where the atom runs into others or can take them with it. Where that seemed likely, a weaker kick was tried too.", "limits": "This is one site and one direction, and counts only the first flight. What leaves is taken to be neutral, and the electrons stay in their lowest state that was found. Their total spin is free to change, which a real flight may be too quick for, and would then cost more. There are no vibrations, which would spread the threshold, and no spin–orbit coupling, which would lower it for a heavy open-shell atom. It isn't the ion energy at which sputtering begins, since an ion passes on only part of its energy, and that has to be turned outwards.", "check_against_measurements": "Three thresholds in r²SCAN were checked against electron-beam damage. A threshold's largest part is the energy to free an atom, which was checked by 24 elements' cohesive energies, without zero-point or spin–orbit terms. In r²SCAN those are a mean of 0.36 eV (6%) off, and the differences between elements 0.51 eV (25%), of which 94% have the right sign. The three thresholds meet the marks that were set beforehand, and those differences miss theirs, of 20%. Neither check has a surface of this sort, so it's unchecked.", "slab": "Hf₃₆Cl₄H₈O₇₄, over 131 Å². The slab was cut from the bulk crystal, with 3 trilayers, of which the lowest is held. Water was split on it, at places that were sought with the learned potential PET-MAD and ranked in r²SCAN+rVV10. Its back has the same ending, which is held too. Of the surface before its modification: A terminal OH can lean over to bridge two Hf at almost no change of energy, so an adsorbate can move it. On the like face of ZrO₂ every OH is bridging. The modified layer is the lowest, in r²SCAN+rVV10 in our DFT code, of those that learned potentials proposed after 5,611 trial structures. A plasma leaves a layer that is less ordered, and often thicker. Its lattice is r²SCAN+rVV10's, from our DFT code. Its free atoms were relaxed in r²SCAN in VASP, to a largest force of 0.02 eV/Å.", "threshold_in_r²SCAN": {"eV": 19.8, "between_eV": [19.38, 20.13], "found": "as the middle of those two kicks, to within 1.9%", "the_Hf_leaves_just_above_it_as": "HfCl₂O"}, "the_kicked_atoms": {"about": "In r²SCAN, before the kick. Bonds are judged by distance, up to 1.25 times the covalent radii's sum, but none is counted between a compound's cations, and only one for an H on a non-metal. Bader's charges scatter by about 0.1 e between like atoms.", "kicked_mass_Da": 178.5, "depth_of_the_Hf_under_the_highest_atom_Å": 1.83, "bonds_to_the_rest_Å": {"Hf–O": [2.02, 2.08, 2.13, 2.15, 2.19], "Hf–Cl": [2.54, 3.01]}, "in_the_way": "Going straight, a kicked Hf would pass 2.01 Å from Cl 118. They're 2.54 Å apart at rest, and their covalent radii sum to 2.77. That atom is carried off too.", "Bader_charges_e": {"the_kicked_Hf": 2.61, "mean_of_the_atoms_that_hold_it": {"Cl": -0.7, "O": -1.3}}, "the_slab's_gap_on_these_k_points_eV": 4.53}, "frozen_removal_energy": {"about": "The energy to take the kicked atoms far away with every atom frozen, theirs and the slab's, as single points on the r²SCAN structure. The slab and the free atoms are each neutral, and each the lowest that a few starting spins led to. The other methods start from r²SCAN's electronic states, and only rVV10 has long-range dispersion. Nothing relaxes, so it's more than a desorption energy.", "eV": {"r²SCAN": 24.49, "r²SCAN+rVV10": 24.83, "PBEsol": 24.43, "RPBE": 22.02, "HSE06": 24.66}, "the_methods": "agree that it costs energy", "spread_eV": 2.81, "spread_%_of_r²SCAN's": 11.5, "moments_in_r²SCAN_μB": {"free Hf": 2, "the slab that is left": 4.0}}, "trials_in_r²SCAN": [{"kick_eV": 18.37, "outcome": "the Hf turned back", "after_fs": 402, "steps_calculated": 295, "highest_rise_Å": 3.68, "drift_of_the_total_energy_%_of_the_kick": 4.8}, {"kick_eV": 19.38, "outcome": "the Hf turned back", "after_fs": 355, "steps_calculated": 237, "highest_rise_Å": 4.23, "drift_of_the_total_energy_%_of_the_kick": 3.5}, {"kick_eV": 20.13, "outcome": "HfCl₂O leaves", "after_fs": 301, "steps_calculated": 201, "highest_rise_Å": 5.11, "kinetic_energy_along_the_normal_eV": 0.91, "binding_that_remains_eV": 0.11, "spare_eV": 0.64, "drift_of_the_total_energy_%_of_the_kick": 2.7}, {"kick_eV": 22.06, "outcome": "HfCl₂O leaves", "after_fs": 214, "steps_calculated": 143, "highest_rise_Å": 4.74, "kinetic_energy_along_the_normal_eV": 3.85, "binding_that_remains_eV": 0.2, "spare_eV": 3.5, "drift_of_the_total_energy_%_of_the_kick": 1.9}, {"kick_eV": 34.59, "outcome": "HfCl₂O leaves", "after_fs": 113, "steps_calculated": 77, "highest_rise_Å": 4.6, "kinetic_energy_along_the_normal_eV": 13.37, "binding_that_remains_eV": 0.02, "spare_eV": 13.16, "drift_of_the_total_energy_%_of_the_kick": 0.8}], "the_slowest_flight_that_left": {"about": "In r²SCAN, after the kick of 20.13 eV. The rise, the kinetic energy and the pull are along the normal, for the centre of mass of the kicked atoms with any ligands that hung on them, less any that have broken away. Their moment is that within the PAW spheres, which hold only part of it.", "columns": ["fs", "rise_Å", "kinetic_energy_eV", "the_cell's_potential_energy_eV", "pull_back_eV_per_Å", "moment_μB"], "rows": [[11.8, 0.54, 18.09, 1.92, 6.66, 0.0], [23.8, 1.04, 14.18, 4.74, 8.14, 0.0], [37.3, 1.53, 10.43, 6.84, 7.12, 0.0], [53.8, 2.03, 6.93, 9.7, 7.1, 0.0], [74.8, 2.52, 3.45, 11.89, 5.96, 0.0], [104.8, 3.0, 1.37, 12.06, 5.87, 0.0], [167.8, 3.5, 0.4, 12.59, -3.05, 0.0], [215.8, 4.01, 1.82, 14.37, 0.28, 0.0], [253.3, 4.52, 1.59, 13.28, 2.33, 0.0], [292.3, 5.0, 1.35, 13.71, 2.95, 0.0]], "hardest_pull_eV_per_Å": 8.24, "at_a_rise_of_Å": 0.92, "as_HfCl₂O_comes_clear": {"angle_from_the_normal_deg": 44, "kinetic_energy_of_its_sideways_motion_eV": 0.87, "kinetic_energy_of_its_rotation_and_vibration_eV": 2.46, "kinetic_energy_of_the_slab_eV": 2.68, "largest_move_of_an_atom_of_the_slab_Å": 0.81}}, "least_energy_of_a_particle_that_could_give_the_kick": {"about": "By the kinematics of one elastic head-on collision, from the r²SCAN threshold. They hold only for one direct hit from behind the atom, as by an electron that has crossed a thin foil, and aren't thresholds for a plasma's ions.", "an_ion_eV": {"He": 230.0, "Ne": 54.1, "Ar": 33.0, "Kr": 22.7, "Xe": 20.2}, "an_electron_keV": 869.0}, "tests_of_the_method": {"The frozen removal energy in r²SCAN on a shifted 2×2 mesh": {"eV": 24.56, "difference_eV": 0.07, "difference_%": 0.3}}, "structure": {"about": "In Å, with atoms counted from 0.", "cell": [[11.87, 0.0, 0.0], [-4.945, 11.033, 0.0], [0.0, 0.0, 25.0]], "symbols": ["H", "H", "H", "O", "O", "O", "H", "H", "H", "O", "O", "O", "O", "O", "O", "O", "O", "O", "Hf", "Hf", "Hf", "O", "O", "O", "Hf", "Hf", "Hf", "Hf", "Hf", "Hf", "O", "O", "O", "Hf", "Hf", "Hf", "O", "O", "O", "O", "O", "O", "O", "O", "O", "O", "O", "O", "O", "O", "O", "O", "O", "O", "Hf", "Hf", "Hf", "Hf", "Hf", "Hf", "O", "O", "O", "Hf", "Hf", "Hf", "O", "O", "O", "Hf", "Hf", "Hf", "O", "O", "O", "O", "O", "O", "O", "O", "O", "O", "O", "O", "O", "O", "O", "O", "O", "O", "Hf", "Hf", "Hf", "O", "O", "O", "Hf", "Hf", "Hf", "Hf", "Hf", "Hf", "O", "O", "O", "Hf", "Hf", "Hf", "O", "O", "O", "O", "O", "O", "O", "O", "H", "Cl", "Cl", "Cl", "H", "Cl"], "positions": [[0.148, 4.439, 2.0], [6.411, 8.122, 2.001], [5.751, 0.775, 2.004], [0.933, 4.409, 2.553], [7.196, 8.091, 2.554], [6.536, 0.742, 2.556], [1.708, 5.995, 2.787], [-3.897, 9.674, 2.787], [7.313, 2.317, 2.789], [2.221, 6.74, 3.193], [-3.384, 10.418, 3.194], [7.827, 3.063, 3.194], [-0.62, 7.793, 3.717], [10.59, 0.437, 3.717], [4.985, 4.115, 3.717], [4.84, 7.878, 3.891], [4.18, 0.523, 3.891], [-1.425, 4.201, 3.891], [9.5, 2.307, 4.263], [-1.71, 9.662, 4.263], [3.895, 5.984, 4.263], [2.403, 9.348, 4.307], [8.008, 5.67, 4.308], [1.743, 1.992, 4.309], [-1.849, 6.241, 4.467], [4.416, 9.918, 4.467], [3.756, 2.563, 4.468], [0.655, 3.841, 4.484], [6.92, 7.519, 4.484], [6.26, 0.164, 4.485], [-2.957, 8.05, 4.527], [8.253, 0.694, 4.528], [2.648, 4.372, 4.528], [1.168, 7.764, 4.787], [0.508, 0.409, 4.787], [6.774, 4.087, 4.787], [0.213, 5.793, 5.187], [6.478, 9.47, 5.187], [5.817, 2.116, 5.188], [-0.556, 2.245, 5.378], [5.71, 5.923, 5.378], [0.104, 9.6, 5.378], [2.897, 6.879, 5.728], [-2.708, 10.556, 5.728], [8.502, 3.201, 5.728], [-1.89, 6.475, 6.423], [4.372, 10.142, 6.42], [3.719, 2.802, 6.426], [6.622, 0.173, 6.79], [7.282, 7.516, 6.801], [1.021, 3.845, 6.796], [0.859, 7.661, 6.94], [6.469, 3.989, 6.944], [0.202, 0.307, 6.943], [-0.109, 5.658, 7.273], [5.496, 1.986, 7.276], [6.16, 9.336, 7.27], [5.985, 5.981, 7.589], [-0.275, 2.305, 7.575], [0.383, 9.661, 7.563], [4.214, 0.414, 7.5], [4.881, 7.761, 7.527], [-1.39, 4.087, 7.496], [-2.688, 10.877, 7.741], [2.914, 7.199, 7.736], [8.526, 3.512, 7.732], [9.64, 1.68, 7.733], [-1.567, 9.037, 7.743], [4.035, 5.362, 7.745], [-2.842, 7.473, 7.975], [8.36, 0.115, 7.971], [2.76, 3.791, 7.982], [8.021, 5.485, 8.334], [2.407, 9.17, 8.317], [1.759, 1.813, 8.327], [1.642, 5.648, 8.52], [7.246, 1.975, 8.525], [-3.961, 9.322, 8.515], [-1.115, 6.544, 8.827], [5.148, 10.226, 8.811], [4.51, 2.885, 8.839], [6.052, 6.415, 9.644], [0.441, 10.142, 9.581], [-0.211, 2.785, 9.588], [-2.309, 10.931, 9.866], [8.899, 3.58, 9.86], [3.281, 7.27, 9.86], [-3.19, 7.377, 10.061], [3.063, 11.051, 10.05], [2.409, 3.697, 10.061], [2.152, 9.091, 10.458], [7.803, 5.381, 10.442], [1.506, 1.728, 10.466], [0.145, 5.124, 11.14], [6.394, 8.794, 11.084], [5.759, 1.443, 11.13], [-3.56, 9.369, 10.694], [7.667, 2.006, 10.7], [2.038, 5.688, 10.687], [-1.07, 6.918, 10.757], [5.2, 10.584, 10.735], [4.542, 3.243, 10.772], [0.881, 7.499, 10.543], [6.517, 3.822, 10.641], [0.235, 0.135, 10.541], [-1.275, 3.502, 11.135], [-0.61, 10.868, 11.114], [4.939, 7.217, 11.123], [-1.513, 8.872, 11.246], [4.079, 5.201, 11.217], [9.725, 1.495, 11.164], [-2.28, 5.392, 11.444], [3.963, 9.087, 11.453], [3.323, 1.722, 11.454], [1.035, 9.902, 12.1], [0.381, 2.539, 12.103], [0.37, 1.98, 12.892], [2.564, 6.864, 12.933], [6.7, 6.249, 12.672], [-3.077, 10.52, 12.953], [1.014, 9.327, 12.877], [8.366, 3.08, 12.952]], "held_atoms": [0, 1, 2, 3, 4, 5, 6, 7, 8, 9, 10, 11, 12, 13, 14, 15, 16, 17, 18, 19, 20, 21, 22, 23, 24, 25, 26, 27, 28, 29, 30, 31, 32, 33, 34, 35, 36, 37, 38, 39, 40, 41, 42, 43, 44], "kicked_atoms": [107], "direction_of_the_kick": [0, 0, 1], "moves_of_over_0.2_Å_by_the_end_of_the_trial_at_20.13_eV": {"O 75": [-0.08, 0.16, 0.14], "O 78": [-0.07, 0.08, 0.17], "O 81": [-0.11, -0.79, 0.07], "O 82": [-0.08, -0.18, 0.06], "O 84": [0.15, 0.11, 0.15], "O 86": [-0.2, 0.06, 0.19], "O 87": [-0.25, -0.06, 0.01], "O 88": [0.05, -0.22, 0.22], "Hf 90": [-0.19, -0.01, 0.07], "Hf 92": [0.14, 0.21, -0.02], "O 93": [0.01, -0.07, 0.29], "O 94": [-0.06, 0.27, 0.32], "Hf 100": [0.26, 0.07, -0.11], "Hf 101": [0.12, 0.18, 0.13], "O 102": [-0.07, -0.06, 0.7], "O 103": [0.15, -0.13, 0.49], "O 104": [0.08, 0.15, -0.25], "Hf 106": [-0.08, 0.16, 0.26], "Hf 107": [-1.99, -0.24, 5.11], "O 109": [-0.5, -0.29, 0.57], "O 112": [-2.3, -2.17, 3.62], "O 113": [0.15, 0.26, 0.15], "O 114": [-0.13, -0.02, 0.17], "O 115": [0.03, -0.26, 0.04], "H 116": [0.33, -0.07, 0.1], "Cl 117": [-0.66, 0.46, 5.46], "Cl 118": [-1.49, 1.26, 2.15], "Cl 119": [0.46, -0.07, 0.05], "Cl 121": [0.46, -0.06, 0.31]}}, "run_times": ["r²SCAN relaxation in VASP (122 atoms): 628 s on 32 vCPUs (AMD EPYC).", "single point in VASP (r²SCAN), 7 runs (118 to 122 atoms): 172 to 1,937 s each on 32 vCPUs (AMD EPYC, Intel Xeon).", "single points of a free atom or molecule in VASP, in several spin states (r²SCAN), 4 runs (1 to 4 atoms): 101 to 712 s each on 16 vCPUs (AMD EPYC, Intel Xeon).", "a leg of a r²SCAN trajectory in VASP, 16 runs (122 atoms): 469 to 5,164 s each on 32 vCPUs (AMD EPYC, Intel Xeon).", "single points in VASP (r²SCAN, r²SCAN+rVV10, PBEsol, RPBE), 2 runs (121 to 122 atoms): 328 to 1,682 s each on 32 vCPUs (AMD EPYC, Intel Xeon).", "single points of a free atom or molecule in VASP, in several spin states (r²SCAN, r²SCAN+rVV10, PBEsol, RPBE) (1 atoms): 642 s on 16 vCPUs (AMD EPYC).", "r²SCAN single point in VASP, with Bader's charges by critic2 (122 atoms): 153 s on 32 vCPUs (AMD EPYC).", "single points in VASP (r²SCAN, HSE06), 2 runs (121 to 122 atoms): 910 to 1,983 s each on 32 vCPUs (AMD EPYC, Intel Xeon).", "single points of a free atom or molecule in VASP, in several spin states (r²SCAN, HSE06) (1 atoms): 798 s on 16 vCPUs (Intel Xeon)."]}